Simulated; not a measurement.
{"formula": "Co3Ir", "space_group": "Imm2", "property": "Mössbauer parameters", "of": {"nucleus": "193Ir"}, "method": {"name": "r²SCAN", "program": "dft", "known_error": "These runs use the DFT code's usual PAW data, as the ground state did."}, "notes": ["The hyperfine field rests on the calculated magnetic order, leaves out its orbital and dipolar parts, which can be as large, and isn't given as a value. It has hardly been tested at this nucleus, and may be several times off.", "Spin–orbit coupling is left out, which can move the gradients at and beside Ir. In our tests it moved some heavy elements' by next to nothing, and Bi's in Bi₂Se₃ by over half.", "The gradients are those of the magnetic state, whose order, uneven filling of the orbitals or slight distortion can give a site a gradient or an asymmetry that the structure's symmetry forbids.", "The remaining notes are on the crystal's structure and ground state.", "r²SCAN puts the magnetic metals Cr, Fe and Co too low in energy beside many of their compounds, so one that has been made can seem unstable, most of all where that element is among its competing phases.", "r²SCAN can give a metal moments that are too large, or that the real one lacks, and can choose the wrong order."], "caution": "The crystal's structure or ground state is in some doubt; see the notes after the results.", "structure": {"cell": {"a": 2.616, "b": 8.205, "c": 4.392}, "sites": [["Co", "2a", 0, 0, 0], ["Co", "4d", 0, 0.2555, 0.3465], ["Ir", "2b", 0, 0.5, 0.9954]], "relaxed_in": "r²SCAN", "starting_structure": "a calculated one from the Alexandria database"}, "values": {"sites": {"Ir": {"isomer_shift_mm_per_s": 1.03, "quadrupole_splitting_mm_per_s": -0.77, "Vzz_1e21_V_per_m2": -4.88, "asymmetry": 0.43, "Vzz_axis": "along a (towards a neighbouring Ir)", "contact_hyperfine_field_T": null}}}, "ground_state": {"method": "r²SCAN", "program": "dft", "energy_above_hull_meV_per_atom": 23, "magnetic_order": "ferromagnetic"}, "notes_on_the_results": {"notes": ["The parameters are for atoms at rest. Velocities are for the γ ray of 73 keV. The splitting has the sign of eQVzz, for the ground level's tabulated quadrupole moment Q of +751 mb (Stone, IAEA, INDC(NDS)-0833, 2021).", "At Ir the calculation gives a contact hyperfine field of −75.4 T, counted as positive along the crystal's net spin moment.", "By Löwdin's projections in the DFT code, Ir's d orbitals hold 8.07 electrons, and dxy + dx²−y² − (dxz + dyz)/2 − dz² is +0.12, with z along the axis of Vzz. These counts move charge from anions to cations, so they compare only between sites with like neighbours, and to about 0.03 electron. A positive imbalance makes Vzz more positive, but uneven p orbitals, which aren't counted, often outweigh it.", "The isomer shift is against Ir metal, from the density at the nucleus by a straight line that is fitted to the measured shifts of 7 sites. So few sites make the known error itself unsure, and five of them are complex ions, which we calculated in salts of our own choice.", "The remaining notes are on the crystal's structure and ground state.", "Another structure of this formula, one built by analogy with a form of Mn₃Ir, in space group P6_3/mmc, lies 7 meV per atom below the crystal."]}, "run_times": {"this_property": ["r²SCAN single point with electric field gradients (4 atoms, 21,952 k-points, spin-polarised): 2.0 min on 16 vCPUs (Intel Xeon).", "r²SCAN single point with electric field gradients on a coarser k-mesh as a check (4 atoms, 8,640 k-points, spin-polarised): 54 s on 16 vCPUs (Intel Xeon).", "r²SCAN single point (4 atoms, 5,184 k-points, spin-polarised): 75 s on 16 vCPUs (AMD EPYC).", "Together these used 67 vCPU-minutes."]}}